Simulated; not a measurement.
{"formula": "Sn5Te7", "space_group": "P-3m1", "property": "Mössbauer parameters", "of": {"nucleus": "119Sn"}, "method": {"name": "r²SCAN+rVV10", "program": "dft", "known_error": "In our tests its isomer shifts missed 27 measured ones by 0.12 mm/s on average, and its splittings were typically a quarter off, and too large for tin(II)."}, "notes": ["The parameters are for atoms at rest. Velocities are for the γ ray of 23.87 keV. The splitting has the sign of eQVzz, for the excited level's tabulated quadrupole moment Q of −132 mb (Stone, IAEA, INDC(NDS)-0833, 2021). A site's number counts its element's sites in the structure's order.", "The isomer shift is against CaSnO₃ or SnO₂, from the density at the nucleus by a straight line that is fitted to the measured shifts of 27 sites. How well it ranks similar crystals hasn't been tested.", "Spin–orbit coupling is left out, which can move the gradients at and beside Sn and Te. In our tests it moved some heavy elements' by next to nothing, and Bi's in Bi₂Se₃ by over half."], "caution": "Some of these results are doubtful; see the notes after them.", "values": {"sites": {"Sn1": {"isomer_shift_mm_per_s": 2.95, "quadrupole_splitting_mm_per_s": 0.02}, "Sn2": {"isomer_shift_mm_per_s": 2.78, "quadrupole_splitting_mm_per_s": 0.0, "Vzz_1e21_V_per_m2": -0.038, "asymmetry": 0, "Vzz_axis": "along c"}, "Sn3": {"isomer_shift_mm_per_s": 2.57, "quadrupole_splitting_mm_per_s": -0.02, "Vzz_1e21_V_per_m2": 0.25, "asymmetry": 0, "Vzz_axis": "along c"}}, "mean_isomer_shift_mm_per_s": 2.73}, "structure": {"cell": {"a": 4.265, "c": 24.149}, "sites": [["Sn", "1a", 0, 0, 0], ["Sn", "2d", "1/3", "2/3", 0.1615], ["Sn", "2d", "1/3", "2/3", 0.42], ["Te", "1b", 0, 0, 0.5], ["Te", "2c", 0, 0, 0.2293], ["Te", "2d", "1/3", "2/3", 0.6482], ["Te", "2d", "1/3", "2/3", 0.9241]], "relaxed_in": "r²SCAN+rVV10", "starting_structure": "a guess, made by putting other elements into another crystal's structure, and relaxing or resizing it with learned potentials"}, "ground_state": {"method": "r²SCAN+rVV10", "program": "dft", "energy_above_hull_meV_per_atom": 0, "magnetic_order": "none"}, "notes_on_the_results": {"notes": ["At Sn1, a coarser mesh of k-points changes the quadrupole splitting by 0.01 mm/s.", "So its gradient, in 10²¹ V/m², isn't given as a value: Vzz = −0.24 along c and η = 0.", "By Löwdin's projections, Sn1's valence shell holds 1.74 s and 2.13 p electrons, of which the p orbital along the axis of Vzz holds 0.72 electrons, and the two across it 0.71 each on average; Sn2's valence shell holds 1.70 s and 2.16 p electrons, of which the p orbital along the axis of Vzz holds 0.73 electrons, and the two across it 0.71 each on average; Sn3's valence shell holds 1.64 s and 2.20 p electrons, of which the p orbital along the axis of Vzz holds 0.74 electrons, and the two across it 0.73 each on average. These counts move charge from anions to cations, so they compare only between sites with like neighbours, and to about 0.03 electron. In our tests an imbalance of under 0.2 electron followed the gradient poorly. In a few test crystals an s electron was worth about +3.6 mm/s of shift, and a p electron −0.4."]}, "run_times": {"this_property": ["r²SCAN+rVV10 single point with electric field gradients, 2 runs (12 atoms): 8 s (288 k-points) and 10 s (576 k-points) on 16 vCPUs (AMD EPYC).", "r²SCAN+rVV10 single point (12 atoms, 288 k-points): 18 s on 16 vCPUs (AMD EPYC).", "Together these used 9.6 vCPU-minutes."]}}